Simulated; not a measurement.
{"property": "adsorption energy", "adsorbate": "I2", "adsorbate_name": "iodine", "adsorbate_formula": "I2", "surface": "bare Cu(111)", "series": ["Adsorption of the halogens on bare Cu(111), changing the halogen", "Adsorption of I2 on the metals, nitrides and oxides that meet in selective deposition, changing the surface"], "definition": "The energy of the slab with one adsorbate, less those of the relaxed clean slab and the free adsorbate, so that a negative one means binding. It has no zero-point, thermal or spin–orbit term.", "method": "Plane-wave PAW DFT, with a dipole correction and Gaussian smearing of 0.2 eV, extrapolated to none. r²SCAN+rVV10 relaxed the slabs at a cutoff of 570 eV with a shifted 2×2 mesh, and their energies are single points with a shifted 4×4 mesh. rev-vdW-DF2, vdW-DF2 and RPBE each relaxed the lowest structure and its references again, with no search of its own (so a looser form may be lower in it) and with the slab scaled to its own lattice, at 510 eV (570 for vdW-DF2). The free adsorbate is in a box, at Γ with 0.01 eV of smearing. The DFT code's cutoffs are the middle of a smooth edge, and its single points have its search for lower electronic states. The slab's runs have no spin.", "slab": "The slab was cut from the bulk crystal, with 4 atomic layers. The lowest 2 are held at the bulk's places. Its cell has 64 Cu, and one adsorbate on one side, which is 1.14 per nm².", "search": "The learned potential PET-MAD with D3 and another learned potential proposed poses from 208 starts and 24 further moves. DFT took a few steps in 9 trials, and went on to relax 5. The search was for the whole molecule, and didn't look for its reactions, whose products may lie much lower. Starts were put in contact, so a barrier may lie between the gas and a structure here.", "known_errors": "Against 21 measured energies of atoms, CH₃, CO and NO on late transition metals, most at a higher coverage than ours, r²SCAN+rVV10 failed our check. It missed them by 0.55 eV on average (23% of their mean), always binding too strongly, and changes between like cases by 0.14 eV (38%). The other methods' errors in the energies were 20% in rev-vdW-DF2, 8% in vdW-DF2 and 8% in RPBE. For CO and NO alone r²SCAN+rVV10's error was 51%, and it put CO on another site on 4 of 5 metals where it is measured on top. Against the RPA on its own structures, on Cu, Ru, Mo and TiN, r²SCAN+rVV10 bound molecules more strongly by 0.42 eV on average (44%, in 38 cases), and atoms and radicals by 0.45 eV (12%, in 17). rev-vdW-DF2 did so by 21% and 13%. In 70 random cases, two searches that were at least as thorough as this one differed by over 0.05 eV in five (by up to 1.2 eV, or about 50%), and in a sixth only one of them found a minimum with the molecule whole. So a lower structure is missed in a few per cent or more. In 25 cases, 1.3 to 2 times the area moved the energy by 0.02 eV on average (1%), and 0.19 at most. On ten metallic faces two more held layers moved CO's and O's energies by 0.06 eV on average (2%), and by 0.13 at most.", "outcome": "No start stayed whole when DFT relaxed it, even one that began with no bond to the surface, so there is no value for the whole adsorbate. The rest is for the lowest product of those starts or of the same at other sites, which needn't be the lowest that there is.", "energy_of_that_product_eV": {"r²SCAN+rVV10": -4.09, "rev-vdW-DF2": -3.5, "vdW-DF2": -2.69, "RPBE": -2.64}, "agreement": "The 4 functionals agree on the sign. They span 1.45 eV, or 35% of r²SCAN+rVV10's value.", "in_r²SCAN+rVV10": {"geometry": {"about": "A bond here is a distance within 0.4 Å of the sum of two covalent radii, or 0.3 Å with H.", "binding": "It is split into 2 × I (bonded to the surface's Cu). Within the adsorbate 1 I–I bond opened.", "bonds_to_the_surface": {"adsorbate I to surface Cu": {"ang": [2.65, 2.65, 2.66, 2.66, 2.66, 2.66], "bond_index_ICOBI": [0.19, 0.19, 0.19, 0.19, 0.19, 0.19]}}, "height_of_its_lowest_I_over_the_outermost_Cu_ang": 2.23, "largest_move_in_the_slab_but_for_H_ang": {"Cu": 0.05}, "shortest_distance_to_its_periodic_images_ang": 5.04}, "rVV10's_term_within_the_whole_eV": -0.48, "bader_charges_e": {"net_on_the_adsorbate's_atoms": -0.61, "at_its_closest_bonds_before_and_after": {"adsorbate I": [0.0, -0.3], "surface Cu": [-0.03, 0.06]}}, "dipole_of_the_free_adsorbate_debye": 0.0, "work_function_clean_and_covered_eV": [4.93, 4.73], "d_band_centre_of_the_clean_site_from_the_fermi_level_eV": {"Cu": -2.6}, "other_relaxed_structures": [{"binding": "It is split into 2 × I (bonded to the surface's Cu). Within the adsorbate 1 I–I bond opened.", "energy_from_the_same_zero_eV": -4.05}], "structure": {"about": "In Å, from the slab's nearest atom, with z along the outward normal.", "cell_ang": [[10.07, 0.0, 0.0], [-5.035, 8.721, 0.0], [0.0, 0.0, 23.0]], "adsorbate": ["I 1.29 0.74 2.20", "I 3.81 -3.62 2.20"], "nearest_atoms_of_the_slab": ["Cu 0.00 0.00 0.00", "Cu 2.52 -4.36 0.00", "Cu 2.58 0.02 -0.01", "Cu 5.10 -4.34 -0.01", "Cu 3.83 -2.14 -0.01", "Cu 1.31 2.22 -0.01", "Cu 1.26 -2.17 -0.06", "Cu 3.78 -6.53 -0.06", "Cu 6.35 -2.15 -0.05", "Cu 3.83 2.21 -0.05"]}}, "as_the_other_functionals_relaxed_it": {"rev-vdW-DF2": {"lattice_longer_by_percent": 1.3, "bond_from_its_I_to_Cu_ang": 2.68}, "vdW-DF2": {"lattice_longer_by_percent": 5.4, "bond_from_its_I_to_Cu_ang": 2.82}, "RPBE": {"lattice_longer_by_percent": 3.2, "bond_from_its_I_to_Cu_ang": 2.73}}, "orbital_levels_from_the_vacuum_eV": {"about": "An empty level within 1.2 eV of the vacuum is left out.", "r²SCAN+rVV10": {"free_adsorbate": {"highest_filled": -6.53, "lowest_empty": -4.33}}}, "runs_below": "They are those on the slab with its adsorbate, and any that ran out of memory. The references' had like inputs, and are left out with their warnings. The first steps were stopped after six on purpose, which the DFT code can call a failure.", "run_times": ["relaxations with a learned potential, and not DFT (66 atoms): 18 s on one shared H100.", "search for poses with the learned potential PET-MAD-S 1.6.0 and D3 (66 atoms): 300 s on 16 vCPUs (Intel Xeon).", "r²SCAN+rVV10 first steps from several poses in the DFT code, 3 runs (66 atoms): 282 to 687 s each on 8 vCPUs (AMD EPYC).", "r²SCAN+rVV10 relaxation, 5 runs (66 atoms): 85 to 426 s each on 8 vCPUs (AMD EPYC).", "r²SCAN+rVV10 single point, 2 runs (66 atoms): 512 to 1,013 s each on 8 vCPUs (AMD EPYC).", "rev-vdW-DF2 relaxation (66 atoms): 75 s on 8 vCPUs (AMD EPYC).", "rev-vdW-DF2 single point (66 atoms): 62 s on 16 vCPUs (AMD EPYC).", "vdW-DF2 relaxation (66 atoms): 119 s on 8 vCPUs (Intel Xeon).", "vdW-DF2 single point (66 atoms): 92 s on 16 vCPUs (AMD EPYC).", "RPBE relaxation (66 atoms): 61 s on 8 vCPUs (AMD EPYC).", "RPBE single point (66 atoms): 56 s on 16 vCPUs (AMD EPYC)."]}